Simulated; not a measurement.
{"formula": "ErCuS2", "space_group": "Pnma", "property": "point defect", "of": {"defect": "S vacancy", "site": ["S", "4c", 0.2956, 0.25, 0.2595]}, "method": {"name": "r²SCAN supercell at one k-point, searched from several starting structures in PBEsol, corrected for its size, and set against HSE06's band edges", "program": "VASP 6.6.1, with our DFT code for the band edges and the permittivity, and pydefect 0.10.1 for the correction", "known_error": "Seven anion vacancies' levels were 0.6 eV from measured ones on average; formation energies were 0.5 eV off for Schottky and Frenkel pairs, nearly all in halides, and a like calculation of neutral oxygen vacancies was 0.8 eV off."}, "notes": ["Aligned by the mean electrostatic potential, HSE06's valence-band top lies 0.63 eV below r²SCAN's, and its conduction-band bottom 0.10 eV above r²SCAN's, whose gap is 1.93 eV with the supercell's settings. The 4f electrons of Er are held in the core, so any band edge, level or trapping that they would bring is left out. Unless it is said below, a deep level stays put while those edges move, so its depth changes by that edge's shift.", "The remaining notes are on the crystal's structure and ground state.", "Er is calculated as trivalent, with its 4f electrons held in the core, so their moment and levels are left out. Its PAW file is pslibrary's, regenerated with an added f projector that was set by agreement with VASP.", "r²SCAN puts Cu's and Ag's filled d levels too high, so such a compound's gap is typically 0.6 to 1.1 eV too narrow, and can close."], "caution": "Some of these results are doubtful; see the notes after them.", "values": {"host_band_gap_eV": 2.66, "stable_charges": [2, 0], "further_charges_may_be_stable": true, "transition_levels": [{"charges": "+2/0", "above_valence_band_eV": 1.26, "below_conduction_band_eV": 1.39}], "formation_energy_with_fermi_level_at_valence_band_top_eV": {"+2": 0.77, "+1": 2.18, "0": 3.3, "-1": 6.08, "-2": 9.09}, "formation_energy_with_fermi_level_in_mid_gap_eV": 3.3, "growth_for_these_energies": {"favours_the_defect": "most", "chemical_potentials_from_elements_at_0_K_eV": {"S": -0.84}, "in_equilibrium_with": ["elemental Cu", "solid Er₂S₃ (structure by analogy)"]}, "opposite_growth": {"chemical_potentials_from_elements_at_0_K_eV": {"S": -0.3}, "in_equilibrium_with": ["solid Er₂S₃ (structure by analogy)", "solid CuS from the Materials Project"], "adds_to_formation_energy_eV": 0.54}, "capture_of_a_carrier": {"charge_before": 1, "captures": "hole", "zero_phonon_line_eV": 1.4, "relaxation_energy_eV": 0.76, "mean_phonon_energy_meV": 17, "huang_rhys_factor": 44.3, "classical_barrier_to_nonradiative_capture_eV": 0.14, "emission_peak_if_radiative_eV": 0.65, "emission_width_at_300_K_eV": 0.47}}, "structure": {"cell": {"a": 13.278, "b": 3.911, "c": 6.214}, "sites": [["Er", "4c", 0.1341, 0.25, 0.0003], ["Cu", "4c", 0.4556, 0.25, 0.1215], ["S", "4c", 0.2956, 0.25, 0.2595], ["S", "4c", 0.4603, 0.25, 0.744]], "relaxed_in": "r²SCAN", "starting_structure": "a measured one from the Crystallography Open Database"}, "ground_state": {"method": "r²SCAN", "program": "our DFT code", "energy_above_hull_meV_per_atom": 0, "magnetic_order_without_4f_moments": "none"}, "notes_on_the_results": {"notes": ["Charges from +2 to −2 were calculated, in a supercell of 64 atoms whose images lie 10.0 Å apart. There, at one mean-value k-point, away from Γ, VASP relaxed 13 defect structures with PBEsol, and then, with r²SCAN, the best at each charge that the defect held. A relaxation stops, often at its first step in the second functional, once it is predicted to gain under 4 meV more in the first or 8 meV in the second, and that gain is counted. One that runs out of steps may have up to 50 meV left. The size correction (after Kumagai and Oba) uses a static permittivity of 13.3 to 16.1 by axis. Of two sites it is on the one that is lowest at a charge of +2, by 0.29 eV in PBEsol. Its other charges were started only there, and on another site its levels may differ.", "The level (+2/0) takes more than one electron at once (negative U), and there the charge +1 lies 0.14 eV higher. No negative state was found to be stable in the gap (though the crossing (0/−1) lies only 0.13 eV inside the conduction band).", "At a charge of +2, its nearest Cu (at first 2.29 Å away) moves about 0.7 Å outwards, and its 3 nearest Er (at first 2.63 to 2.68 Å away) move about 0.3 Å outwards. At a charge of 0, one Cu atom nearby moves 1.2 Å towards the site, and then has 1 S at 2.59 Å and 3 Er at 2.94 to 3.03 Å.", "At a charge of +1 the defect can capture a hole from the valence-band top, which frees 1.40 eV. The atoms then move, by 7.2 amu^½ Å in mass-weighted distance, and give 0.76 eV to phonons, so the emission peaks at 0.65 eV. Of that relaxation, 0.12 eV is the correction for the cell's size, mostly for the ions' polarisation beyond it. The motion and its forces are only those within the cell. By the forces that set off that motion, the phonons' mean energy is 17 meV, and so the Huang–Rhys factor is 44. That makes the band 0.27 eV wide at half its height in the cold, and 0.47 eV at 300 K. The two states' parabolas cross 0.14 eV up, which is the classical barrier to capture without light. Any error in HSE06's gap passes into these energies. This capture is at the level (+2/+1), 1.40 eV above the valence-band top and 1.25 eV below the conduction-band bottom. That isn't among the levels above, since the state at a charge of +1 misses being stable by 0.14 eV where it comes nearest. In that state, with one unpaired electron and 63% of the atoms' spin on two Er and one Cu, its nearest Cu (at first 2.29 Å away) moves about 0.1 Å outwards, and its 3 nearest Er (at first 2.63 to 2.68 Å away) move about 0.1 Å outwards. Stiff modes rule the phonons' mean energy, so the Huang–Rhys factor is a lower bound. In our tests in GaN, this method's emission peaks were 0.15 to 0.9 eV too low.", "A separate search, for the crystal's doping limits, found this defect lower, with a formation energy at the valence-band top of 5.16 eV at a charge of −1, 7.54 eV at −2 and 10.59 eV at −3, though perhaps on another site. So a stable charge or a level may be missing or wrong here.", "Only the nearest neighbours are listed, so longer bonds may be left out. HSE06 often makes so wide a gap too narrow, by a few tenths of an eV or, in the widest, by over 2 eV, so levels may lie further from one edge or both than is given, and one just inside the true gap may be missed. The edges' error also passes into the formation energies of charged states, and of those with a shallow or localised carrier."]}, "run_times": {"this_property": ["Our DFT code, r²SCAN single point (16 atoms, 30 k-points): 10 s on 4 vCPUs (AMD EPYC).", "Our DFT code, HSE06 single point with band energies (16 atoms, 30 k-points, bands at 4 k-points): 2.3 min on 16 vCPUs (AMD EPYC).", "Our DFT code, r²SCAN single point with band energies (16 atoms, 64 k-points, bands at 4 k-points): 19 s on 4 vCPUs (AMD EPYC).", "Our DFT code, r²SCAN DFPT Γ-point phonons, permittivity and Born charges with their ground state (16 atoms, 48 k-points, 384-point k-mesh for the field's response in a reduced basis): 8.5 min on 16 vCPUs (AMD EPYC).", "pydefect, finite-size charge corrections, 17 runs: 2 to 4 s each on 4 vCPUs, summing to 42 s.", "Its runs, timed or not, include those on the perfect crystal, and any on an element, but not those behind its hull of competing phases."]}}